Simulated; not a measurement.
{"formula": "FeBO3", "space_group": "R-3c", "property": "relaxed structure and formation energy", "method": {"name": "r²SCAN+U (U = 2.5 eV on Fe)", "program": "dft", "known_error": "On oxides and halides with a U in our tests, it missed measured formation enthalpies by 0.03 eV per atom and volumes by 1% on average. Its competing phases and elements may have used one too. Put on one zero, their energies agreed within 0.13 meV per atom in nine of ten, but about one magnetic run in fifty ended in another state."}, "notes": ["A learned potential took the relaxation's first steps, and DFT finished it. No distortion of lower symmetry was looked for, except any that an order of spins or orbitals brings, so the crystal may be unstable against one.", "The hull is built from a list of measured and predicted phases of these elements, in the same method. Most of those were relaxed by a learned potential and then loosely by DFT, which in a few left the potential's cell as it was.", "The energies of the metals with a U, and of O₂, F₂ and Cl₂, each have a shift that is fitted to measured formation enthalpies.", "The formation energy is relative to Fe's fitted energy, α-rhombohedral B and O₂'s fitted energy.", "In our tests on oxides, the gap in r²SCAN with a U missed measured ones by 0.5 eV on average, and was about as often too wide as too narrow.", "r²SCAN+U can choose the wrong magnetic order, or give one to a crystal that really has none."], "structure": {"cell": {"a": 4.633, "c": 14.535}, "sites": [["Fe", "6b", 0, 0, 0], ["B", "6a", 0, 0, 0.25], ["O", "18e", 0.2972, 0, 0.25]], "relaxed_in": "r²SCAN+U (U = 2.5 eV on Fe)", "before_relaxation": {"source": "a measured one from the Crystallography Open Database", "space_group": "R-3c", "cell": {"a": 4.626, "c": 14.493}, "sites": [["Fe", "6b", 0, 0, 0], ["B", "6a", 0, 0, 0.25], ["O", "18e", 0.2981, 0, 0.25]]}}, "values": {"formation_energy_eV_per_atom": -2.195, "energy_above_hull_meV_per_atom": 0, "band_gap_eV": 2.63, "gap_is_direct": true, "least_direct_gap_eV": 2.63, "density_g_per_cm3": 4.23, "volume_Å3_per_atom": 9.01, "magnetic_order": "antiferromagnetic", "kind_of_order_is_decided_in_this_method": true, "net_moment_μB_per_formula_unit": 0.0, "dimensions_of_bonding": 3, "is_polar": false, "nearest_neighbours_Å": {"B–O": 1.38, "Fe–O": 2.03}, "neighbours": {"Fe": "6 O at 2.03 Å [FeO₆ octahedron]", "B": "3 O at 1.38 Å", "O": "1 B at 1.38 Å and 2 Fe at 2.03 Å"}, "shortest_distances_of_other_pairs_Å": {"Fe–Fe": 3.61}, "lowest_mixture_of_other_formulas": [{"formula": "Fe3BO6", "space_group": "Pnma", "share_of_atoms": 0.667, "formation_energy_eV_per_atom": -1.946, "structure_is_from": "the Materials Project"}, {"formula": "B2O3", "space_group": "P3_121", "share_of_atoms": 0.333, "formation_energy_eV_per_atom": -2.632, "structure_is_from": "the Materials Project"}], "energy_above_that_mixture_meV_per_atom": -20}, "measured": ["Measured at an unlisted temperature: a = 4.626 Å and c = 14.493 Å (Diehl, Solid State Communications, 1975; COD 1511131). The relaxed volume is 0.6% larger. In the measured cell, the relaxed fractional coordinates put every atom within 0.01 Å of its measured place.", "The measured magnetic order is antiferromagnetic, canted, with weak ferromagnetism (quoted by Gabrielyan et al., arXiv:2310.20422, 2023).", "The measured ordered moment of its Fe atoms is 4.7 μB, at 77 K (quoted by Guo et al., arXiv:2207.07592, 2022).", "The measured Néel temperature is 347 K, by vibrating-sample magnetometry, on a single crystal (Franklin et al., arXiv:2305.16082, 2023).", "The measured direction of the moments is in the basal plane, at room temperature, by neutron diffraction (Glazkov et al., Journal of Experimental and Theoretical Physics Letters, 2000).", "The measured bulk modulus is 200.1 GPa, with its pressure derivative fixed at 4, at 298 K, by x-ray diffraction under pressure, on a single crystal (Xu et al., Scientific Reports, 2022).", "The measured mean linear thermal expansion is 8 × 10⁻⁶/K, a mean over that range, from 295 to 903 K, by x-ray diffraction, on a powder (Biryukov et al., Journal of Materials Chemistry C, 2026).", "The measured refractive index is 2.022, for light of 1,150 nm polarised along c, by spectroscopic ellipsometry, on a single crystal (Markovin et al., JETP Letters, 2007).", "The measured refractive index is 2.101, for light of 1,150 nm polarised in the basal plane, by spectroscopic ellipsometry, on a single crystal (Markovin et al., JETP Letters, 2007).", "The measured isomer shift of its Fe atoms is 0.398 mm/s, against α-iron, at room temperature, by Mössbauer spectroscopy (Vasiukov et al., arXiv:1710.03192, 2017).", "A real order can be non-collinear, or repeat over a longer distance than any of the few arrangements that are calculated.", "An ordered moment that is measured by neutrons includes the orbital part, and in an antiferromagnet is lowered by zero-point fluctuations of the spins, while a calculated one is the spin within a sphere.", "Measured: density 4.28 g/cm³ (trigonal, 298 K, X-ray density).", "Measured: volume 8.95 Å³/atom (diffraction)."], "notes_on_the_results": {"notes": ["Through its 6 O, Fe shares corners with 6 Fe (Fe–O–Fe 125°) and 6 B. Through its 3 O, B shares corners with 6 Fe.", "Another structure of this formula, one from the Materials Project in space group P2_1/c, lies 80 meV per atom above the crystal.", "The relaxed crystal is itself among the listed phases, one from the Materials Project, and the Materials Project or the COD lists a sample in its space group.", "Occupations of the d shells' natural orbitals, out of 1 for each spin, with U = 2.5 eV on Fe: Fe, majority 1.00 × 3, 0.99 × 2 and minority 0.25 × 2, 0.09, 0.06 × 2.", "The band gap is direct, at the zone-boundary point k = (0.5, 0, 0.5). Here k is in the reciprocal axes of the conventional cell."]}, "run_times": {"relaxation_and_ground_state": ["r²SCAN+U single point, 12 runs: from 4 s (10 atoms, 100 k-points, light settings) to 13 s (20 atoms, 64 k-points, spin-polarised, light settings) on 4 vCPUs, summing to 1.7 min.", "r²SCAN+U relaxation, 2 runs (10 atoms, 100 k-points, spin-polarised): 8 s (6 steps) and 11 s (5 steps) on 4 vCPUs (Intel Xeon).", "r²SCAN+U single point with band energies, 2 runs (10 atoms, 448 k-points, spin-polarised): 5 s (bands at 58 k-points) and 7 s (bands at 139 k-points) on 16 vCPUs (AMD EPYC).", "Together these used 11 vCPU-minutes."]}}